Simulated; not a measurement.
{"material": "Hf0.5Zr0.5O2 with Be on 3.12% of the cation sites and compensating vacancies on 1.56% of the O sites, as a (001) film at -2% biaxial strain", "series": ["Hf0.5Zr0.5O2 with 1 X on cation sites and 1 anion vacancy, in a cell of 32 formula units, as a (001) film at -2% strain: the element X changes", "Hf0.5Zr0.5O2 with 1 Be on cation sites and 1 anion vacancy, in a cell of 32 formula units, as a (001) film: the strain changes", "Fluorite oxides with 1 Be on cation sites and 1 anion vacancy, in a cell of 32 formula units, as a (001) film at -2% strain: the host changes"], "method": "Plane-wave PAW DFT in our DFT code, with static nuclei, in a neutral periodic cell of 32 formula units, Zr16Hf15BeO63. Structures were searched with the learned potential PET-MAD, which also proposed the steps, and relaxed on r²SCAN+rVV10's forces at the k-point (¼, ¼, ¼). Values in r²SCAN, PBEsol and LDA are each relaxed again in that functional, on its own lattice, and HSE06's are single points on the r²SCAN+rVV10 structures. Energies, gaps and charges are taken on four k-points that include Γ, after a search for lower electronic states, which also tries spin in the main method, and in the others if the gap is narrow. A gap is between the last filled and the first empty level there, a defect's included. The smooth cutoff is centred at 570 eV, or 510 eV in HSE06. The film is a bulk cell with no surfaces, whose plane is held at this strain from the same composition's stress-free polar phase (positive is tensile). It can stretch and shear out of that plane. The polar phase's long axis is a, its polar and spacer layers alternate along b, and its polar axis is c. Space groups are those of the pure oxides. Each phase was tested for a plateau by relaxing its atoms further, towards 0.001 eV/Å, and then its cell if they moved, and any fall of over 0.5 meV per formula unit was kept. The cations are in one fixed quasi-random arrangement. Coordinations are Hoppe's effective ones, with their weighted bond lengths. PET-MAD tried each compensating vacancy or guest anion on each site in turn, separately in each stress-free phase. The search for the tetragonal phase leans against forms in which Hf and Zr lose their eighth bond, and of two searches for a sevenfold phase, one that keeps it whole is preferred to one that half collapses. Each rival phase is clamped to the same plane, in the lowest of the orientations that fit it best. The polar phase has the film's named orientation, and is listed again in its own lowest one, which is the fair match for its rivals. Lattices are in the first one's axes. The orientations that are tried follow the pure phase's shape and symmetry, so with dopants or vacancies an untried one can lie lower. The other methods keep the main one's orientations, which needn't be their lowest, as the functionals differ in how far they favour a denser one. A phase that wasn't found may last in an orientation that fits less well. Two cells' levels are lined up by the mean electrostatic potential at their O atoms. There is no vibrational, surface or interface energy.", "known_errors": ["The checks against measurements give mean differences, for r²SCAN+rVV10 unless another method is named. Our marks were set beforehand. A value's is in brackets, and changes between compositions or stresses have to be within 50% of their size, with 80% going the right way.", "The polar phase's lattice constants, against measured ones of HfO2 with Ce, Y or Zr and of ZrO2: 0.6% off on 16 values (mark 1%). This met our marks.", "The HSE06 gap, against a film of Hf0.5Zr0.5O2: 6% too high on 1 value (mark 10%). This met our marks.", "The tetragonal phase's energy over the monoclinic's at 0 K, against the heats of that change in hot HfO2 and ZrO2: 28% too high on 2 values (mark 30%); the change is 98% off. This missed our marks.", "Whether the dopants with which one lab found a high remanent polarisation (Y, La, Sr, Ba, Nd, Sm and Er) favour polar over monoclinic HfO2, at 6.25%, more than those with a low one (Al, Ga, In, Mg, Co and Ni): 42 of 42 pairs go the right way. This met our marks. The order within either group wasn't tested.", "Which way HfO2's phases move with more Y, Sr, Ba, Mg or Ce, against experiment: 5 of 6 go the right way. This met our marks. The wrong one is Mg's.", "Other dopants weren't checked, nor the effects of vacancies or strain.", "VASP's r²SCAN+rVV10 differs by 6% on 23 energies (of 36 meV per formula unit on average).", "In undoped crystals, on 33 energies (of 47 meV per formula unit on average), the differences from the RPA are 6% for r²SCAN+rVV10, 33% for r²SCAN, 13% for PBEsol, 35% for LDA and 50% for HSE06.", "A doped cell's stress-free phases are searched twice, the second time harder. So a lower form may remain.", "Another quasi-random arrangement of the dopants changed 84 energies between phases by 24% on average, and 28 meV per formula unit at most."], "energy_over_the_polar_phase_meV_per_formula_unit": {"monoclinic (P2₁/c)": {"r²SCAN+rVV10": -34.2, "r²SCAN": -47.8, "PBEsol": -48.1, "LDA": -36.5, "HSE06": -52.3, "methods_agree_on_the_sign": "yes"}, "antipolar orthorhombic (Pbca)": {"r²SCAN+rVV10": -38.9, "r²SCAN": -33.6, "PBEsol": -35.5, "LDA": -39.3, "HSE06": -36.1, "methods_agree_on_the_sign": "yes"}, "tetragonal (P4₂/nmc)": {"r²SCAN+rVV10": 13.3, "r²SCAN": 18.1, "PBEsol": 9.8, "LDA": -5.3, "HSE06": 13.7, "methods_agree_on_the_sign": "no"}, "best-oriented polar": {"r²SCAN+rVV10": -25.1, "r²SCAN": -23.9, "PBEsol": -23.7, "LDA": -25.2, "HSE06": -28.8, "methods_agree_on_the_sign": "yes"}}, "lowest_of_these": {"r²SCAN+rVV10": "antipolar", "r²SCAN": "monoclinic", "PBEsol": "monoclinic", "LDA": "antipolar", "HSE06": "monoclinic"}, "changes": {"from": "Hf0.5Zr0.5O2 with Be on 3.12% of the cation sites and compensating vacancies on 1.56% of the O sites, as a (001) film at 0% biaxial strain", "the monoclinic (P2₁/c) phase's energy over that of the polar phase in the film's named orientation, in meV per formula unit": {"r²SCAN+rVV10": 2.0, "r²SCAN": 0.6, "PBEsol": 3.1, "LDA": 4.7, "HSE06": 2.8, "methods_agree_on_the_sign": "too close to tell"}, "the antipolar orthorhombic (Pbca) phase's energy over that of the polar phase in the film's named orientation, in meV per formula unit": {"r²SCAN+rVV10": -33.4, "r²SCAN": -32.5, "PBEsol": -31.4, "LDA": -32.5, "HSE06": -39.2, "methods_agree_on_the_sign": "yes"}, "the tetragonal (P4₂/nmc) phase's energy over that of the polar phase in the film's named orientation, in meV per formula unit": {"r²SCAN+rVV10": -7.0, "methods_agree_on_the_sign": "yes", "note": "In the other case the tetragonal cell has lost many of its eighth bonds."}, "the best-oriented polar phase's energy over that of the polar phase in the film's named orientation, in meV per formula unit": {"r²SCAN+rVV10": -25.1, "r²SCAN": -23.9, "PBEsol": -23.7, "LDA": -25.2, "HSE06": -28.8, "methods_agree_on_the_sign": "yes"}, "the polar phase's gap, in eV": {"r²SCAN+rVV10": 0.05, "r²SCAN": 0.04, "PBEsol": 0.02, "LDA": 0.03, "HSE06": 0.04, "methods_agree_on_the_sign": "too close to tell"}, "the polar phase's last filled and first empty levels, in eV": {"HSE06": [0.02, 0.07]}}, "phases": {"polar orthorhombic (Pca2₁)": {"search": "PET-MAD relaxed 17 starts, of which 17 kept this phase, and r²SCAN+rVV10 refined 2.", "r²SCAN+rVV10": {"a_b_c_A": [5.139, 4.937, 5.146], "angles_deg": [90.0, 90.1, 90.0], "volume_per_cation_site_A3": 32.65, "by_element": {"Be": {"coordination": 3.0, "bond_A": 1.563, "bader_charge_e": 1.76}, "Hf": {"coordination": 6.7, "bond_A": 2.112, "bader_charge_e": 2.72}, "Zr": {"coordination": 6.7, "bond_A": 2.127, "bader_charge_e": 2.68}, "O": {"coordination": 3.3, "bond_A": 2.091, "bader_charge_e": -1.36}}, "mean_anion_shifts_from_fluorite_A": {"tetragonal_along_a": 0.332, "polar_along_c": 0.251, "antipolar_along_c": 0.289}, "mean_stress_in_the_plane_GPa": -9.6, "rms_shift_from_the_pure_phase_A": 0.14}, "r²SCAN": {"a_b_c_A": [5.156, 4.948, 5.16], "angles_deg": [90.0, 90.2, 90.0]}, "PBEsol": {"a_b_c_A": [5.132, 4.932, 5.141], "angles_deg": [90.0, 90.1, 90.0]}, "LDA": {"a_b_c_A": [5.087, 4.895, 5.101], "angles_deg": [90.0, 90.1, 90.0]}, "gap_eV": {"r²SCAN+rVV10": 4.31, "r²SCAN": 4.36, "PBEsol": 3.86, "LDA": 3.83, "HSE06": 5.48}, "lowest_sites_found": [{"what": "anion vacancy", "bonded_sites": ["Be", "Hf", "Zr"], "nearest_dopant_A": 2.0}]}, "monoclinic (P2₁/c)": {"search": "PET-MAD relaxed 20 starts, of which 20 kept this phase, and r²SCAN+rVV10 refined 3.", "r²SCAN+rVV10": {"a_b_c_A": [5.139, 4.937, 5.337], "angles_deg": [97.8, 90.0, 90.0], "volume_per_cation_site_A3": 33.54, "by_element": {"Be": {"coordination": 3.0, "bond_A": 1.56, "bader_charge_e": 1.76}, "Hf": {"coordination": 6.6, "bond_A": 2.107, "bader_charge_e": 2.71}, "Zr": {"coordination": 6.6, "bond_A": 2.119, "bader_charge_e": 2.67}, "O": {"coordination": 3.2, "bond_A": 2.085, "bader_charge_e": -1.35}}, "mean_stress_in_the_plane_GPa": -9.2}, "r²SCAN": {"a_b_c_A": [5.156, 4.948, 5.378], "angles_deg": [98.0, 90.0, 90.0]}, "PBEsol": {"a_b_c_A": [5.132, 4.932, 5.354], "angles_deg": [98.2, 90.0, 90.0]}, "LDA": {"a_b_c_A": [5.087, 4.895, 5.296], "angles_deg": [98.1, 90.0, 90.0]}, "gap_eV": {"r²SCAN+rVV10": 4.12, "r²SCAN": 4.21, "PBEsol": 3.68, "LDA": 3.65, "HSE06": 5.29}, "last_filled_and_first_empty_levels'_shifts_from_the_polar_phase_eV": {"HSE06": [-0.02, -0.21]}, "lowest_sites_found": [{"what": "anion vacancy", "bonded_sites": ["Be", "Hf", "Zr"], "nearest_dopant_A": 2.0}]}, "antipolar orthorhombic (Pbca)": {"search": "PET-MAD relaxed 17 starts, of which 17 kept this phase, and r²SCAN+rVV10 refined 1.", "r²SCAN+rVV10": {"a_b_c_A": [5.139, 4.937, 5.253], "angles_deg": [89.7, 89.9, 90.0], "volume_per_cation_site_A3": 33.32, "by_element": {"Be": {"coordination": 3.0, "bond_A": 1.573, "bader_charge_e": 1.76}, "Hf": {"coordination": 6.7, "bond_A": 2.128, "bader_charge_e": 2.73}, "Zr": {"coordination": 6.7, "bond_A": 2.146, "bader_charge_e": 2.69}, "O": {"coordination": 3.3, "bond_A": 2.107, "bader_charge_e": -1.36}}, "mean_stress_in_the_plane_GPa": 0.2}, "r²SCAN": {"a_b_c_A": [5.156, 4.948, 5.265], "angles_deg": [89.7, 89.9, 90.0]}, "PBEsol": {"a_b_c_A": [5.132, 4.932, 5.246], "angles_deg": [89.7, 89.9, 90.0]}, "LDA": {"a_b_c_A": [5.087, 4.895, 5.205], "angles_deg": [89.7, 89.9, 90.0]}, "gap_eV": {"r²SCAN+rVV10": 4.4, "r²SCAN": 4.4, "PBEsol": 3.86, "LDA": 3.86, "HSE06": 5.52}, "last_filled_and_first_empty_levels'_shifts_from_the_polar_phase_eV": {"HSE06": [-0.1, -0.06]}, "lowest_sites_found": [{"what": "anion vacancy", "bonded_sites": ["Be", "Hf", "Hf"], "nearest_dopant_A": 2.0}]}, "tetragonal (P4₂/nmc)": {"search": "PET-MAD relaxed 18 starts, of which 18 kept this phase, and r²SCAN+rVV10 refined 2.", "r²SCAN+rVV10": {"a_b_c_A": [5.139, 4.937, 5.11], "angles_deg": [89.9, 89.5, 90.0], "volume_per_cation_site_A3": 32.41, "by_element": {"Be": {"coordination": 3.9, "bond_A": 1.658, "bader_charge_e": 1.76}, "Hf": {"coordination": 6.7, "bond_A": 2.124, "bader_charge_e": 2.73}, "Zr": {"coordination": 6.7, "bond_A": 2.138, "bader_charge_e": 2.69}, "O": {"coordination": 3.3, "bond_A": 2.107, "bader_charge_e": -1.36}}, "rms_shift_from_the_pure_phase_A": 0.2, "share_of_Hf_and_Zr_with_eight_bonds_of_those_that_vacancies_allow": 0.88}, "r²SCAN": {"a_b_c_A": [5.156, 4.948, 5.127], "angles_deg": [89.6, 89.3, 90.0]}, "PBEsol": {"a_b_c_A": [5.132, 4.932, 5.103], "angles_deg": [89.9, 89.5, 90.0]}, "LDA": {"a_b_c_A": [5.087, 4.895, 5.051], "angles_deg": [90.0, 90.2, 90.0]}, "gap_eV": {"r²SCAN+rVV10": 4.6, "r²SCAN": 4.57, "PBEsol": 4.08, "LDA": 4.04, "HSE06": 5.75}, "last_filled_and_first_empty_levels'_shifts_from_the_polar_phase_eV": {"HSE06": [-0.04, 0.23]}, "lowest_sites_found": [{"what": "anion vacancy", "bonded_sites": ["Be", "Hf", "Hf", "Zr"], "nearest_dopant_A": 2.1}]}, "non-polar orthorhombic (Pbcn)": {"search": "PET-MAD relaxed 19 starts, of which 17 kept this phase, and r²SCAN+rVV10 refined 1.", "not_found": "In r²SCAN+rVV10 it relaxed to a structure nearer to the monoclinic phase. It ended 0.21 Å rms from the pure monoclinic phase, with 1 atom over 0.7 Å from its sites, and 31% of the way to the tetragonal phase. That end lies at -13.9 meV per formula unit from the polar phase."}, "best-oriented polar": {"search": "PET-MAD relaxed 18 starts, of which 18 kept this phase, and r²SCAN+rVV10 refined 1.", "r²SCAN+rVV10": {"a_b_c_A": [5.139, 4.937, 5.269], "angles_deg": [89.7, 90.2, 90.0], "volume_per_cation_site_A3": 33.42, "by_element": {"Be": {"coordination": 3.0, "bond_A": 1.562, "bader_charge_e": 1.76}, "Hf": {"coordination": 6.7, "bond_A": 2.124, "bader_charge_e": 2.73}, "Zr": {"coordination": 6.6, "bond_A": 2.139, "bader_charge_e": 2.69}, "O": {"coordination": 3.2, "bond_A": 2.102, "bader_charge_e": -1.36}}, "mean_stress_in_the_plane_GPa": -1.5}, "r²SCAN": {"a_b_c_A": [5.156, 4.948, 5.285], "angles_deg": [89.7, 90.2, 90.0]}, "PBEsol": {"a_b_c_A": [5.132, 4.932, 5.261], "angles_deg": [89.7, 90.2, 90.0]}, "LDA": {"a_b_c_A": [5.087, 4.895, 5.216], "angles_deg": [89.7, 90.2, 90.0]}, "gap_eV": {"r²SCAN+rVV10": 4.29, "r²SCAN": 4.35, "PBEsol": 3.86, "LDA": 3.83, "HSE06": 5.47}, "last_filled_and_first_empty_levels'_shifts_from_the_polar_phase_eV": {"HSE06": [-0.03, -0.05]}}}, "r²SCAN+rVV10_structure_of_the_polar_phase": {"cell_A": [[10.279, 0.0, 0.0], [0.0, 9.874, 0.0], [-0.022, 0.003, 10.293]], "fractional_positions": {"Be": "0.0228 0.0264 0.0925", "Hf": "0.0181 0.0110 0.4916; 0.9840 0.2369 0.7456; 0.0183 0.5064 0.4970; 0.9827 0.7372 0.2505; 0.2673 0.2397 0.4972; 0.2684 0.7416 0.4976; 0.4836 0.2399 0.2476; 0.4832 0.2382 0.7462; 0.5105 0.5064 0.9971; 0.5171 0.5082 0.5000; 0.4811 0.7383 0.2484; 0.7381 0.0130 0.7450; 0.7726 0.2358 0.9922; 0.7672 0.2389 0.4959; 0.7495 0.7373 0.0094", "Zr": "0.9857 0.2445 0.2468; 0.0148 0.5147 0.9960; 0.9905 0.7389 0.7330; 0.2379 0.0092 0.2484; 0.2252 0.0113 0.7537; 0.2628 0.2378 0.9938; 0.2347 0.5099 0.2452; 0.2352 0.5062 0.7489; 0.2597 0.7496 0.9936; 0.5194 0.0108 0.9956; 0.5165 0.0099 0.4983; 0.4830 0.7417 0.7471; 0.7362 0.0101 0.2443; 0.7328 0.5030 0.2496; 0.7361 0.5067 0.7533; 0.7651 0.7409 0.4986", "O": "0.1282 0.1397 0.1198; 0.1214 0.1482 0.3703; 0.1284 0.1463 0.6164; 0.1319 0.1693 0.8599; 0.0632 0.4158 0.1774; 0.1842 0.4105 0.4288; 0.0657 0.4125 0.6782; 0.1871 0.4207 0.9384; 0.1269 0.6537 0.1223; 0.1195 0.6463 0.3730; 0.1339 0.6451 0.6189; 0.1141 0.6488 0.8687; 0.0614 0.9142 0.1899; 0.1869 0.9120 0.4294; 0.0639 0.9121 0.6701; 0.1663 0.9089 0.9233; 0.3844 0.1031 0.1217; 0.3705 0.1040 0.3728; 0.3806 0.1042 0.6224; 0.3725 0.0997 0.8725; 0.3119 0.3339 0.1837; 0.4359 0.3381 0.4295; 0.3170 0.3386 0.6759; 0.4322 0.3382 0.9242; 0.3794 0.6023 0.1229; 0.3692 0.6029 0.3737; 0.3824 0.6033 0.6219; 0.3660 0.6065 0.8732; 0.3150 0.8377 0.1793; 0.4357 0.8384 0.4270; 0.3147 0.8389 0.6784; 0.4351 0.8402 0.9304; 0.6352 0.1466 0.1208; 0.6200 0.1468 0.3708; 0.6315 0.1492 0.6217; 0.6199 0.1473 0.8714; 0.5623 0.4095 0.1785; 0.6837 0.4103 0.4297; 0.5667 0.4124 0.6828; 0.6851 0.4129 0.9337; 0.6252 0.6420 0.1270; 0.6174 0.6457 0.3744; 0.6339 0.6448 0.6264; 0.6134 0.6447 0.8780; 0.5694 0.9057 0.1752; 0.6862 0.9122 0.4278; 0.5673 0.9127 0.6800; 0.6994 0.9120 0.9284; 0.8895 0.0987 0.1160; 0.8706 0.1036 0.3687; 0.8808 0.1019 0.6156; 0.8661 0.1132 0.8615; 0.8153 0.3340 0.1762; 0.9333 0.3388 0.4267; 0.8151 0.3407 0.6725; 0.9285 0.3531 0.9164; 0.8760 0.6021 0.1239; 0.8691 0.6022 0.3737; 0.8838 0.6013 0.6233; 0.8694 0.6422 0.8788; 0.8190 0.8378 0.1739; 0.9352 0.8365 0.4299; 0.8188 0.8397 0.6817"}}, "run_times": ["one phase's search with PET-MAD, and its r²SCAN+rVV10 relaxations in our DFT code, 10 runs (95 atoms): 576 to 2,629 s each on 8 vCPUs (AMD EPYC).", "tighter r²SCAN+rVV10 relaxations of the phases in our DFT code, 6 runs (95 atoms): 58 to 95 s each on 8 vCPUs (AMD EPYC, AMD EPYC 9755).", "one phase's r²SCAN+rVV10 relaxations in our DFT code as a clamped film, with starts and steps from PET-MAD, 6 runs (95 atoms): 156 to 456 s each on 8 vCPUs (AMD EPYC, AMD EPYC 9755, Intel Xeon).", "r²SCAN+rVV10 single points in our DFT code, with a search for lower electronic states and Bader charges (95 atoms): 2,350 s on 8 vCPUs (AMD EPYC 9755).", "the phases, bands and saddle relaxed again in r²SCAN, in our DFT code, with steps from PET-MAD (95 atoms): 2,287 s on 8 vCPUs (AMD EPYC 9755).", "tighter r²SCAN relaxations of the phases in our DFT code (95 atoms): 359 s on 8 vCPUs (AMD EPYC 9755).", "r²SCAN single points in our DFT code, with a search for lower electronic states (95 atoms): 864 s on 8 vCPUs (AMD EPYC 9755).", "the phases, bands and saddle relaxed again in PBEsol, in our DFT code, with steps from PET-MAD (95 atoms): 1,757 s on 8 vCPUs (AMD EPYC 9755).", "tighter PBEsol relaxations of the phases in our DFT code (95 atoms): 241 s on 8 vCPUs (AMD EPYC 9755).", "PBEsol single points in our DFT code, with a search for lower electronic states (95 atoms): 260 s on 8 vCPUs (AMD EPYC 9755).", "the phases, bands and saddle relaxed again in LDA, in our DFT code, with steps from PET-MAD (95 atoms): 2,613 s on 8 vCPUs (AMD EPYC 9755).", "tighter LDA relaxations of the phases in our DFT code (95 atoms): 187 s on 8 vCPUs (AMD EPYC 9755).", "LDA single points in our DFT code, with a search for lower electronic states (95 atoms): 200 s on 8 vCPUs (AMD EPYC 9755).", "HSE06 single points in our DFT code, with a search for lower electronic states (95 atoms): 89 s on one H100."]}